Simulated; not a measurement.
{"formula": "BaAgCuS2", "space_group": "Cmme", "property": "dielectric response", "method": {"name": "r²SCAN perturbation theory, at 0 K", "program": "dft", "known_error": "In our tests against measurements, in r²SCAN, electronic permittivities over 5, in transition metals' compounds, were typically 16% too high (12 crystals), and static ones under 20 in those compounds were 13% off (10, mostly measured at room temperature)."}, "notes": ["In our tests on crystals that have gaps under 1.5 eV and no Pb or Bi, the electronic permittivity was up to 40% off.", "Our six compounds of Cu had electronic permittivities 15 to 38% too high.", "The indices and the reflectance, at normal incidence, hold well below the gap and above the vibrations, and the polarisability is by Clausius and Mossotti's relation. A single permittivity is a mean over directions, and the single index and the reflectance follow from the mean electronic permittivity. The principal indices are listed lowest first, and the birefringence is their spread.", "Tensors have x along a and y in the plane of a and b, and a Born tensor is that of the atom at its site's listed position, with a row for each direction of the field.", "The listed frequencies are harmonic, at Γ and transverse, with each degenerate set given once. Stability away from Γ wasn't calculated.", "The remaining notes are on the crystal's structure and ground state.", "r²SCAN puts Cu's and Ag's filled d levels too high, so such a compound's gap is typically 0.6 to 1.1 eV too narrow, and can close."], "caution": "Some of these results are doubtful; see the notes after them.", "values": {"static_permittivity": 19.4, "electronic_permittivity": 6.74, "ionic_permittivity": 12.7, "refractive_index": 2.6, "principal_refractive_indices": [2.545, 2.573, 2.671], "birefringence": 0.126, "reflectance_below_the_gap": 0.197, "electronic_polarisability_Å3_per_formula_unit": 17.3, "static_permittivity_tensor": [[24.2, 0, 0], [0, 19.8, 0], [0, 0, 14.2]], "electronic_permittivity_tensor": [[6.48, 0, 0], [0, 7.13, 0], [0, 0, 6.62]], "born_charges_e": [{"site": "Ag", "mean": 0.95, "tensor": [[1.08, 0, 0], [0, 0.87, 0], [0, 0, 0.91]]}, {"site": "Ba", "mean": 3.2, "tensor": [[2.75, 0, 0], [0, 3.67, 0], [0, 0, 3.17]]}, {"site": "Cu", "mean": 0.55, "tensor": [[0.78, 0, 0], [0, 0.37, 0.49], [0, 0.41, 0.49]]}, {"site": "S", "mean": -2.35, "tensor": [[-2.3, 0, 0], [0, -2.45, 0.17], [0, 0.16, -2.29]]}], "infrared_active_frequencies_cm-1": [42, 43, 56, 62, 77, 87, 103, 110, 116, 183, 206, 368, 379], "permittivity_that_each_adds": [0.1, 1.05, 0.0, 1.02, 0.41, 0.0, 2.52, 4.87, 0.75, 1.2, 0.52, 0.15, 0.06], "other_optical_frequencies_cm-1": [28, 37, 53, 61, 91, 93, 99, 132, 179, 196, 196, 245, 286, 335], "highest_polar_longitudinal_frequency_cm-1": 385}, "structure": {"cell": {"a": 5.902, "b": 13.689, "c": 5.451}, "sites": [["Ag", "4a", 0.25, 0, 0], ["Ba", "4g", 0, 0.25, 0.2448], ["Cu", "4d", 0, 0, 0.5], ["S", "8m", 0, 0.1258, 0.741]], "relaxed_in": "r²SCAN", "starting_structure": "a calculated one from the Alexandria database"}, "ground_state": {"method": "r²SCAN", "program": "dft", "energy_above_hull_meV_per_atom": 37, "magnetic_order": "none"}, "notes_on_the_results": {"notes": ["The k-mesh may be coarse for the vibrations. It wasn't refined further, since a small error in their forces would change the static permittivity by under 4%.", "Of the 12.7 that the ions add to the mean permittivity, 4.87 comes from the vibration at 110 cm⁻¹ (kinetic energy 82% S), 2.52 from that at 103 cm⁻¹ (54% Ba, 30% Cu and 15% S) and 1.20 from that at 183 cm⁻¹ (86% S). The lowest vibration that adds 0.1 or more is at 43 cm⁻¹ (52% Ba and 40% Cu), and adds 1.05. The polar vibrations' mean frequency, weighted by what each adds and taken over inverse squares, is 88 cm⁻¹.", "The lowest optical vibration's kinetic energy is 93% Ag, and the highest one's 60% S and 40% Cu.", "The structure's symmetry forbids piezoelectricity."]}, "run_times": {"this_property": ["r²SCAN DFPT Γ-point phonons, permittivity and Born charges with their ground state (10 atoms, 80 k-points, further k-points of its own for the field's response): 56 s on 16 vCPUs (Intel Xeon)."]}}